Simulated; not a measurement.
{"formula": "LiIO3", "space_group": "P6_3", "property": "the electronic and static permittivities, Born charges and optical vibrations at Γ", "method": {"name": "the dielectric response, starting from the crystal as relaxed in PBE0", "program": "our DFT code", "run_in": "PBE0", "as_run": ["Our DFT code calculated the response to a field and the vibrations at Γ by perturbation theory in PBE0, for the relaxed crystal. The force constants come from a coarser k-mesh than usual, and are corrected by the change that r²SCAN shows between the two."], "by_quantity": ["birefringence: PBE0, of the electrons alone, at long wavelengths; in size", "refractive index: PBE0, of the electrons alone, at long wavelengths"], "in_general": "Perturbation theory gives the electronic permittivity and, except in most magnets, the Born charges. Where it can't take the ground state's functional, another stands in. Harmonic vibrations give the ions' part. Against measurements, r²SCAN's electronic permittivity was typically 5% off (HSE06's 2%), at worst 31% high or 66% low, and the top frequency 3%. Across 120 crystals, r²SCAN's static permittivity was typically 4% off below 20, and 21% above. Our DFT code gives the electrons' response and force constants. A repeat uses VASP. Our own scripts take slopes where runs give only forces or Berry phases, impose symmetry and sum rules, find the modes, and apply Gonze and Lee's formulas."}, "notes": ["Our DFT code calculated the response to a field and the vibrations at Γ by perturbation theory in PBE0, for the relaxed crystal. The force constants come from a coarser k-mesh than usual, and are corrected by the change that r²SCAN shows between the two."], "structure": {"cell": {"a": 5.485, "c": 5.199}, "sites": [["Li", "2a", 0, 0, 0], ["I", "2b", "1/3", "2/3", 0.0705], ["O", "6c", 0.0972, 0.7548, 0.2317]], "relaxed_in": "PBE0", "starting_structure": "a measured one from the Crystallography Open Database"}, "values": {"electronic_permittivity": 3.16, "static_permittivity": 7.3, "refractive_index": 1.779, "birefringence": 0.127, "lowest_optical_vibration_at_Γ_in_cm⁻¹": 83, "highest_vibration_at_Γ_without_the_longitudinal_shift_in_cm⁻¹": 848, "highest_vibration_at_Γ_with_the_longitudinal_shift_in_cm⁻¹": 869}, "notes_on_the_results": {"notes": ["Electronic permittivity ε∞, with the ions held: 3.31 in the plane of a and b and 2.87 along c, with a mean of 3.16. Well below the gap and above the vibrations, the mean gives a refractive index of 1.779, and the birefringence is 0.127, with the lower index for a field along c.", "Born charges in e, as means over directions: Li +1.32 (principal values +1.09, +1.43 and +1.43), I +3.33 (principal values +2.83, +3.58 and +3.58), O −1.55 (principal values −2.43, −1.29 and −0.93). For a shift and a field along c they are +1.09, +2.83 and −1.31.", "Static permittivity, with the ions free and the cell held: 7.88 in the plane of a and b and 6.18 along c, with a mean of 7.31. Of the 4.15 that the ions add to the mean, 2.25 comes from the vibration at 327 cm⁻¹ (kinetic energy 77% Li and 23% O), 0.64 from that at 367 cm⁻¹ (77% O and 15% I) and 0.39 from that at 788 cm⁻¹ (86% O and 13% I). The lowest vibration that adds 0.1 or more is at 172 cm⁻¹ (91% O), and adds 0.28. The polar vibrations' mean frequency, weighted by what each adds and taken over inverse squares, is 298 cm⁻¹.", "Optical vibrations at Γ, without the longitudinal shift, run from 83 to 848 cm⁻¹, and number 27. The lowest one's kinetic energy is 68% I and 26% O, and the highest one's 93% O. With the field that a long polar wave brings, the highest frequency in any direction is 869 cm⁻¹, and that vibration's kinetic energy is 85% O and 14% I."]}, "run_times": {"this_calculation": ["Our DFT code, PBE0 DFPT Γ-point phonons with their ground state (10 atoms, 36 k-points): 3.4 min on 16 vCPUs (Intel Xeon).", "Our DFT code, r²SCAN DFPT Γ-point phonons with their ground state (10 atoms, 36 k-points): 1.9 min on 4 vCPUs (Intel Xeon).", "Our DFT code, r²SCAN DFPT Γ-point phonons with their ground state (10 atoms, 5×5×5 k-mesh): 91 s on 16 vCPUs (Intel Xeon).", "Our DFT code, PBE0 single point (10 atoms, 3×3×3 k-mesh): 23 s on 16 vCPUs (AMD EPYC).", "Our DFT code, PBE0 DFPT permittivity and Born charges with their ground state (10 atoms, 3×3×3 k-mesh): 53 s on 16 vCPUs (AMD EPYC).", "Together these used 1.8 vCPU-hours."]}}